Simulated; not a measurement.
{"formula": "Au2SiSb", "space_group": "R-3m", "property": "Mössbauer parameters", "of": {"nucleus": "197Au"}, "method": {"name": "r²SCAN", "program": "dft", "known_error": "Those of linear gold(I) were 11 to 38% too small, and those of square-planar gold(III) up to 1.9 mm/s off, most of all where the measured one is near zero."}, "notes": ["Spin–orbit coupling is left out, which can move the gradients at and beside Au and Sb. In our tests it moved some heavy elements' by next to nothing, and Bi's in Bi₂Se₃ by over half.", "The line was fitted to shifts from −1.47 to +2.45 mm/s, so one outside that range may be further off."], "structure": {"cell": {"a": 3.888, "c": 18.476}, "sites": [["Au", "6c", 0, 0, 0.2646], ["Si", "3a", 0, 0, 0], ["Sb", "3b", 0, 0, 0.5]], "relaxed_in": "r²SCAN", "starting_structure": "a calculated one from the Alexandria database"}, "values": {"sites": {"Au": {"isomer_shift_mm_per_s": null, "quadrupole_splitting_mm_per_s": 0.05, "Vzz_1e21_V_per_m2": 0.52, "asymmetry": 0, "Vzz_axis": "along c"}}}, "ground_state": {"method": "r²SCAN", "program": "dft", "energy_above_hull_meV_per_atom": 119, "magnetic_order": "none"}, "notes_on_the_results": {"notes": ["The parameters are for atoms at rest. Velocities are for the γ ray of 77.3 keV. The splitting has the sign of eQVzz, for the ground level's tabulated quadrupole moment Q of +547 mb (Stone, IAEA, INDC(NDS)-0833, 2021).", "At Au the isomer shift comes out as +4.42 mm/s.", "At Au, a coarser mesh of k-points changes the quadrupole splitting by 0.01 mm/s.", "By Löwdin's projections in the DFT code, Au's d orbitals hold 9.55 electrons, and dxy + dx²−y² − (dxz + dyz)/2 − dz² is −0.02, with z along the axis of Vzz. These counts move charge from anions to cations, so they compare only between sites with like neighbours, and to about 0.03 electron. A positive imbalance makes Vzz more positive, but uneven p orbitals, which aren't counted, often outweigh it.", "The isomer shift is against a source in Pt, from the density at the nucleus by a straight line that is fitted to the measured shifts of 12 sites. It misses those by nearly a fifth of their range, so the shift isn't given as a value."]}, "run_times": {"this_property": ["r²SCAN single point with electric field gradients (4 atoms, 13,500 k-points): 2.9 min on 4 vCPUs (Intel Xeon).", "r²SCAN single point with electric field gradients on a coarser k-mesh as a check (4 atoms, 5,324 k-points): 43 s on 4 vCPUs (Intel Xeon).", "r²SCAN single point (4 atoms, 2,916 k-points): 28 s on 4 vCPUs (Intel Xeon).", "Together these used 16 vCPU-minutes."]}}